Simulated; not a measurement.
{"reaction": "PdI2 → PdI + I", "what": "Loss of I from palladium diiodide as a radical, in the gas", "about": "Each species is calculated as one uncharged molecule in vacuum, in its lowest form found, whatever its form in a real solid, liquid or vapour. Molecules are chosen to fill series, and some have never been made.", "series": ["Loss of I from MI2 as a radical, in the gas", "Loss of X from PdX2 as a radical, in the gas"], "method": {"program": "The DFT code, in Gaussian basis sets, with all electrons and scalar relativity (X2C).", "structures": "Shapes, conformers and spins were searched with the learned potential OrbMol-v2. The lowest few of each spin were then relaxed in PBE0-D3(BJ), which also gave the harmonic vibrations. That used x2c-TZVPPall on C and H, and the energies' basis on other atoms.", "energies": "Single points on those structures, each with a search for lower electronic states, in x2c-TZVPPall (quadruple zeta from K on) with added diffuse functions, and with no counterpoise correction. Open shells are unrestricted, and so is a singlet where that lowers it. Each species has the spin that is lowest in ωB97M-V, which is the main method. ωB97M(2) is a double hybrid. Its second-order term can fail badly for a partly filled d shell, above all in the first row.", "CCSD(T)": "On restricted Hartree–Fock orbitals, in x2c-TZVPPall, plus MP2's change on going to x2c-QZVPPall with added diffuse functions. Hf to Hg instead have cc-pwCVTZ-PP and cc-pwCVQZ-PP, with core potentials. The valence is correlated, with any shells just under it, and the rest is frozen. It isn't extrapolated to a complete basis.", "thermal_terms": "An ideal gas at 1 bar, of rigid rotors with PBE0-D3(BJ)'s unscaled harmonic vibrations. The entropy of modes under about 100 cm⁻¹ is damped by Grimme's formula. Only one conformer counts, so entropies and free energies of floppy molecules are rough. All the methods share these terms, and the spin–orbit shift.", "charges_and_bond_orders": "Intrinsic charges and spin populations come from the DFT code's own form of intrinsic atomic orbitals, and bond orders are Wiberg–Mayer indices in similar orbitals.", "spin_orbit_coupling": "Its shift is that of self-consistent two-component PBE0, in a triple-zeta basis with spin–orbit core potentials on heavy atoms. A light degenerate radical has its first-order lowering instead, and a free F, Cl or Br atom has its hydride's shift plus that lowering (an atom's from the DFT code's built-in PBE atom)."}, "check_against_measurements": "This reaction counts as unchecked, as the check had too few cases like it. On 30 measured transition metals' bond enthalpies (nearly all to F, Cl or methyl, and none of them to Zr or Hf), ωB97M-V is off by a mean of 18 kJ/mol (4.8%), and passes the marks that were set beforehand.", "check_of_the_search": "Of 139 random reactions that were searched again, with 2.5 times the effort and other random starts, 0 of 263 species and 2 of 32 saddles came out over 4 kJ/mol lower. The largest fall in a barrier was 41 kJ/mol (13%). The reaction enthalpies moved by a mean of 0.1 kJ/mol (0.04%). That leaves out 1 whose repeat hadn't ended.", "doubts": ["Some of these results are doubtful; see the notes after them."], "products_less_reactants": {"enthalpy_at_298_K_kJ_per_mol": {"ωB97M-V": 138.5, "PBE0-D3(BJ)": 168.1, "r²SCAN-D4": 191.8, "ωB97M(2)": 174.3, "CCSD(T)": 182.5}, "agreement": "The 5 values agree on its sign. They span 53 kJ/mol, or 39% of ωB97M-V's.", "its_parts_kJ_per_mol": {"ωB97M-V electronic energy": 170.8, "spin–orbit shift": -32.0, "PBE0-D3(BJ) zero-point energy": -1.9, "heating to 298 K": 1.6}, "PBE0-D3(BJ)_entropy_at_298_K_J_per_mol_K": 116, "ωB97M-V_Gibbs_energy_at_1_bar_kJ_per_mol": {"298 K": 104, "500 K": 79, "700 K": 55}, "D3(BJ)_dispersion's_part_of_PBE0's_value_kJ_per_mol": 8.1}, "the_broken_bond_in_PBE0-D3(BJ)": {"ligand": "I", "distances_Å": {"Pd–I": 2.46}, "bond_order": 0.81, "relaxed_force_constant_N_per_m": 184, "ligand's_intrinsic_charge_e": -0.14, "ligand's_Bader_charge_e": -0.08, "electronic_energy_to_part_the_unrelaxed_fragments_kJ_per_mol": 202, "their_relaxation_afterwards_kJ_per_mol": {"the rest": -2, "the ligand": 0}}, "ceilings_on_the_rate": {"method": "A rough ceiling, as no path was searched: the equilibrium constant, times the rate at which the two products would rejoin if every collision of hard spheres 5 Å across did so, and at most kT/h. A barrier to rejoining, a change of spin or the need to line up makes the real rate lower, perhaps by powers of ten. It's the forward rate alone, in the high-pressure limit, so a small molecule at a reactor's pressure can be far slower, and a surface far faster. The rates aren't checked against measurements, and an error of 10 kJ/mol changes one 8-fold at 300 °C. The methods share their entropies, whose error can be tenfold too, and isn't in the spread.", "200 °C": {"log10_of_the_rate_per_s": {"ωB97M-V": 0.5, "PBE0-D3(BJ)": -2.8, "r²SCAN-D4": -5.4, "ωB97M(2)": -3.5, "CCSD(T)": -4.4}, "spread_across_methods_in_powers_of_ten": 5.9, "in_ωB97M-V": {"set_by": "the products' parting", "ΔH_kJ_per_mol": 139, "log10_of_the_prefactor_of_exp(−ΔH/RT)_per_s": 15.8}}, "300 °C": {"log10_of_the_rate_per_s": {"ωB97M-V": 3.2, "PBE0-D3(BJ)": 0.5, "r²SCAN-D4": -1.7, "ωB97M(2)": -0.1, "CCSD(T)": -0.8}, "spread_across_methods_in_powers_of_ten": 4.9, "in_ωB97M-V": {"set_by": "the products' parting", "ΔH_kJ_per_mol": 139, "log10_of_the_prefactor_of_exp(−ΔH/RT)_per_s": 15.8}}, "400 °C": {"log10_of_the_rate_per_s": {"ωB97M-V": 5.0, "PBE0-D3(BJ)": 2.7, "r²SCAN-D4": 0.9, "ωB97M(2)": 2.3, "CCSD(T)": 1.6}, "spread_across_methods_in_powers_of_ten": 4.1, "in_ωB97M-V": {"set_by": "the products' parting", "ΔH_kJ_per_mol": 139, "log10_of_the_prefactor_of_exp(−ΔH/RT)_per_s": 15.8}}}, "species": [{"species": "PdI2", "name": "palladium diiodide", "formula": "I2Pd", "spin": "singlet", "spins_tried": ["singlet", "triplet"], "electronic_energies_of_other_low_spins_over_this_one_kJ_per_mol": {"triplet": {"ωB97M-V": 51.6, "PBE0-D3(BJ)": 25.2, "r²SCAN-D4": 3.8, "ωB97M(2)": 45.1}}, "starts_relaxed": {"by the learned potential": 18, "by DFT, until clearly higher": 7}, "in_PBE0-D3(BJ)": {"bonds_to_the_centre": [{"ligand": "I", "count": 2, "distances_Å": {"Pd–I": 2.46}, "bond_order": 0.81, "relaxed_force_constant_N_per_m": 184, "ligand's_intrinsic_charge_e": -0.14}], "angles_degrees": {"I–Pd–I": [89]}, "centre's_charge_e": {"intrinsic": 0.28, "Bader": 0.17}, "dipole_moment_D": 2.26, "highest_filled_level_eV": -7.06, "orbital_gap_eV": 2.73, "zero_point_energy_kJ_per_mol": 3.2, "entropy_at_298_K_J_per_mol_K": 334, "strongest_harmonic_infrared_bands_[cm⁻¹,km/mol]": [[227, 2], [238, 1]], "atoms_Å": "Pd 0.000 0.000 0.000; I -2.183 -1.099 0.280; I 0.697 -1.853 -1.461"}}, {"species": "PdI", "name": "palladium monoiodide", "formula": "IPd", "spin": "doublet", "⟨S²⟩_in_ωB97M-V": 0.752, "spins_tried": ["doublet", "quartet"], "starts_relaxed": {"by the learned potential": 14, "by DFT, until clearly higher": 2}, "in_PBE0-D3(BJ)": {"bonds_to_the_centre": [{"ligand": "I", "count": 1, "distances_Å": {"Pd–I": 2.519}, "bond_order": 0.88, "relaxed_force_constant_N_per_m": 156, "ligand's_intrinsic_charge_e": -0.39}], "centre's_charge_e": {"intrinsic": 0.39, "Bader": 0.32}, "centre's_intrinsic_spin_population": 0.82, "dipole_moment_D": 4.33, "highest_filled_level_eV": -6.69, "orbital_gap_eV": 2.45, "zero_point_energy_kJ_per_mol": 1.3, "entropy_at_298_K_J_per_mol_K": 269, "strongest_harmonic_infrared_bands_[cm⁻¹,km/mol]": [[214, 5]], "atoms_Å": "Pd 0.000 0.000 0.000; I -2.105 0.573 1.260"}}, {"species": "I", "name": "iodine atom", "formula": "I", "smiles": "[I]", "spin": "doublet", "⟨S²⟩_in_ωB97M-V": 0.753}], "notes_on_the_results": {"doubts": ["ωB97M-V's reaction energy is 44 kJ/mol below CCSD(T)'s 215 (both electronic), so the main value is unsure."]}, "run_times": ["search over shapes, conformers and spins, with the learned potential OrbMol-v2, 2 runs (2 to 3 atoms): 11 to 22 s each on 4 vCPUs (AMD EPYC).", "PBE0-D3(BJ) relaxations and vibrations, in the DFT code, 3 runs (1 to 3 atoms): 6 to 2,809 s each on 4 vCPUs (AMD EPYC).", "single points in four functionals, with PBE0's charges and bond orders, in the DFT code, 4 runs (1 to 3 atoms): 7 to 386 s each on 4 vCPUs (AMD EPYC).", "PBE0 single points without and with spin–orbit coupling, in the DFT code, 3 runs (1 to 3 atoms): 4 to 33 s each on 4 vCPUs (AMD EPYC).", "CCSD(T) in a triple-zeta basis, and MP2 in a quadruple-zeta one, in the DFT code, 2 runs (2 to 3 atoms): 51 to 128 s each on 8 vCPUs (AMD EPYC).", "CCSD(T) in a triple-zeta basis, and MP2 in a quadruple-zeta one, in the DFT code (1 atoms): 5 s on 4 vCPUs (AMD EPYC).", "PBE0-D3(BJ) single points of the two unrelaxed fragments, in the DFT code (2 atoms): 25 s on 4 vCPUs (AMD EPYC)."]}